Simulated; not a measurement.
{"material": "amorphous SiO₂/largely crystalline HfO₂ with an oxide layer of 75% Sr and 25% Ga", "family": "dipole layers between amorphous silica and largely crystalline hafnia", "design": {"dopant": "Sr", "codopant": "Ga", "share": 25}, "added_cations_1e14_per_cm2": {"Ga": 1.81, "Sr": 5.44}, "method": "Learned potentials made this structure. NEP89 quenched the two films, and PET-MAD relaxed them, and then, with every mass set to 25 u, melted the middle of the stack at 5000 K, held it at 3200 K for 4.5 ps, cooled it to 1400 K in 9 ps and then to 100 K, and relaxed it. r²SCAN at 500 eV (PAW, Γ point, dipole correction) then relaxed it for up to 12 steps, towards 0.12 eV/Å. Atoms tagged 0 stayed where the potentials put them, and those tagged 2 moved as one body. The undoped stacks' and crystalline oxides' values were calculated beforehand in the DFT code, with the same PAW files. A threshold shift is the vacuum step of a blank, which is the same stack with a layer of HfO₂, less this stack's.", "check_against_measurements": "This method missed its check: for six elements, differences between mean shifts were 0.32 V off, where 0.25 was allowed and predicting no change gives 0.44. That supports a large change's direction, and not its size. The other quantities are unchecked. No measured shift was compared for Ga. Measured with Sr alone, in other stacks: the most negative of five caps of unknown dose (Kirsch et al., Applied Physics Letters, 2008), whose shifts were 0.25 to 0.6 V in size (Sivasubramani et al., VLSI Symposium 2007).", "limits": "There is no silicon channel, gate metal or fixed charge, and the layer was put at the interface by hand. The potentials have no explicit long-range electrostatics. PET-MAD's energies favour large dipoles more than r²SCAN's do, so it probably exaggerates differences between layers. The slab's free faces can set its gap. The melt's height is fixed by an assumed volume for each oxide, which the added thickness mostly repeats.", "note": "This is one small glass. Its step scatters from glass to glass by 0.6 to 1.2 V, depending on the layer, so only the mean of many is a prediction. A state's shares are as the DFT code divides it among the atoms, and another division would give other shares.", "zero_of_the_shifts": "The blank only adds HfO₂ to HfO₂, which should shift nothing, yet its vacuum step lies 0.26 ± 0.05 V from that of the stack with no layer, for an unknown cause. So the zero of these shifts is unsure by about that much, and those from the blank were mostly more negative than the measured ones.", "threshold_shift_of_all_cells_V": {"mean": -0.777, "standard_error": 0.074, "cells": 128, "mean_from_the_stack_with_no_layer": -0.512}, "r2SCAN": {"vacuum_step_hafnia_less_silica_eV": -1.984, "slab_gap_eV": 3.098, "highest_filled_state_shares": {"Si": 0.04, "O": 0.95, "Hf": 0.0, "Sr": 0.01, "Ga": 0.0}, "lowest_empty_state_shares": {"Si": 0.01, "O": 0.49, "Hf": 0.44, "Sr": 0.04, "Ga": 0.01}, "threshold_shift_V": 0.51, "largest_force_left_eV_per_angstrom": 0.116, "dopants": {"Ga": {"effective_coordination_number": 3.97, "oxygen_bond_angstrom": 1.853, "share_of_its_oxygens_on_Si": 0.38, "share_of_its_oxygens_on_Hf": 0.5}, "Sr": {"effective_coordination_number": 5.14, "oxygen_bond_angstrom": 2.478, "share_of_its_oxygens_on_Si": 0.55, "share_of_its_oxygens_on_Hf": 0.48}}, "Si_O_Si_bridges": 42, "oxygens_on_one_Si": 12, "O_O_bonds": 0}, "structure_from_the_learned_potentials": {"cell_angstrom": [10.5, 10.5, 29.0], "elements": "Si Si O O O O O Si O O Si O O O Si O O O Si O O Si Si O O O O Si O O O O Si O Si O Si O Si O O O O O Si O Si Si Si O O Si Si O O O O O O Si O O O O O Si O Si Si O Si O O O O Hf O Hf Hf Hf O O O O O O Hf Hf Hf O O O Hf Hf Hf O O O O O Hf O O O O Hf Hf O O Hf O Hf O O O Hf Hf O O O Hf Hf O O Hf O Hf Hf O Hf O Hf O O O O O O O O O O O O Sr O Sr Sr Sr O O O O O Sr Sr Ga O Ga O O", "tags": "00011101010000001100100100011011000111101101111110000000010110110001011022212212211211211212211211212222111122221212121212111122212211111111222211111111111111111", "positions_angstrom": [[7.484, 8.54, 6.291], [7.099, 0.85, 6.28], [1.597, 6.34, 5.949], [4.03, 1.38, 13.131], [6.037, 6.108, 12.216], [0.789, 0.615, 10.999], [4.735, 9.194, 8.958], [3.607, 0.366, 14.33], [6.748, 2.186, 5.413], [8.018, 8.448, 10.85], [2.865, 2.581, 6.416], [6.34, 3.605, 7.524], [8.898, 7.745, 6.338], [1.711, 3.65, 5.979], [1.023, 4.974, 6.59], [5.766, 0.5, 7.179], [5.105, 3.337, 15.806], [8.063, 4.443, 11.933], [5.43, 6.338, 6.054], [4.28, 2.982, 5.776], [5.476, 3.514, 12.079], [6.027, 9.98, 8.43], [9.657, 0.68, 8.11], [9.862, 2.652, 11.437], [5.428, 6.012, 7.67], [2.886, 7.628, 7.906], [1.308, 4.886, 8.192], [4.432, 2.103, 16.565], [1.348, 6.42, 10.501], [9.919, 5.189, 6.398], [6.74, 0.171, 9.7], [0.176, 4.723, 12.647], [6.574, 5.019, 8.306], [10.076, 2.051, 8.904], [5.82, 3.424, 5.983], [1.553, 3.109, 10.129], [4.057, 2.692, 12.116], [5.004, 1.931, 18.045], [1.514, 4.266, 13.495], [6.456, 7.503, 5.625], [3.805, 2.142, 10.622], [9.806, 4.932, 10.048], [7.07, 8.876, 7.839], [1.861, 5.513, 14.422], [6.498, 4.69, 11.537], [6.491, 4.84, 9.908], [9.597, 4.252, 11.495], [1.549, 1.976, 15.646], [8.041, 10.016, 10.389], [3.097, 2.569, 8.015], [2.08, 8.963, 5.819], [1.762, 10.338, 6.65], [2.645, 7.499, 6.301], [8.332, 1.097, 7.299], [2.472, 10.2, 8.094], [7.482, 9.965, 5.479], [10.321, 6.966, 8.349], [2.718, 8.686, 10.315], [4.007, 6.961, 5.612], [0.534, 5.764, 9.333], [2.022, 0.677, 14.755], [2.395, 1.121, 5.895], [9.274, 10.088, 9.267], [3.732, 4.598, 9.697], [0.201, 0.15, 6.979], [9.241, 6.435, 7.228], [7.943, 5.784, 7.919], [0.412, 2.002, 10.324], [3.154, 8.936, 8.827], [8.311, 0.199, 11.846], [3.083, 3.184, 9.534], [5.884, 4.93, 5.327], [5.68, 4.266, 21.657], [5.682, 7.767, 21.65], [8.208, 0.773, 21.851], [8.432, 5.953, 17.39], [8.205, 7.771, 21.848], [4.424, 0.766, 23.234], [0.645, 0.52, 19.467], [9.673, 4.269, 23.246], [2.954, 7.763, 21.841], [4.095, 4.481, 18.852], [1.984, 6.27, 19.839], [0.433, 0.779, 21.653], [6.744, 4.577, 17.493], [9.63, 1.915, 19.118], [4.425, 4.264, 23.24], [7.133, 3.358, 15.639], [9.405, 8.938, 17.714], [5.714, 2.518, 23.614], [7.054, 8.68, 13.953], [0.429, 4.267, 21.663], [9.674, 7.77, 23.235], [6.603, 6.542, 14.181], [6.005, 4.13, 19.267], [3.274, 2.512, 23.669], [2.119, 9.684, 20.041], [6.952, 2.472, 19.982], [0.465, 9.521, 23.597], [2.851, 3.718, 12.686], [1.842, 9.517, 22.13], [0.431, 7.765, 21.652], [2.958, 0.77, 21.843], [3.275, 9.514, 23.655], [6.717, 9.664, 20.022], [7.954, 0.763, 19.42], [2.272, 4.311, 19.476], [2.841, 2.526, 16.47], [8.524, 6.025, 23.667], [9.677, 0.771, 23.237], [5.684, 0.777, 21.655], [1.838, 2.517, 22.143], [9.465, 9.904, 19.658], [5.713, 9.518, 23.601], [8.991, 3.988, 16.291], [7.09, 6.019, 22.139], [10.112, 3.383, 17.788], [8.205, 4.27, 21.86], [10.164, 7.129, 17.371], [3.275, 6.02, 23.665], [6.088, 7.855, 19.445], [7.092, 9.521, 22.138], [1.862, 2.32, 19.917], [5.727, 9.031, 16.596], [7.193, 10.022, 15.668], [7.38, 1.438, 15.12], [4.422, 7.764, 23.229], [1.837, 6.014, 22.142], [8.526, 9.52, 23.666], [2.24, 8.006, 18.717], [0.464, 6.021, 23.613], [7.09, 2.521, 22.145], [0.866, 9.545, 17.981], [6.902, 4.58, 14.244], [6.569, 5.953, 19.947], [1.374, 4.333, 17.775], [9.235, 4.8, 18.796], [7.722, 7.706, 18.223], [4.215, 8.314, 19.07], [8.178, 6.554, 15.464], [8.526, 2.519, 23.673], [5.713, 6.018, 23.606], [0.466, 2.516, 23.616], [2.954, 4.266, 21.857], [0.076, 7.255, 14.843], [10.056, 8.748, 13.037], [0.412, 8.676, 10.663], [3.397, 5.16, 16.213], [10.236, 0.827, 13.176], [9.083, 9.335, 15.811], [1.022, 2.987, 14.463], [7.81, 0.092, 17.623], [0.407, 1.705, 16.721], [3.75, 9.274, 14.252], [3.702, 6.524, 10.892], [4.327, 0.356, 19.685], [8.302, 8.922, 12.638], [4.928, 6.701, 15.135], [4.259, 8.314, 15.776], [2.84, 7.652, 16.852], [4.53, 0.762, 15.643]]}, "structure_after_r2SCAN": {"cell_angstrom": [10.5, 10.5, 29.0], "elements": "Si Si O O O O O Si O O Si O O O Si O O O Si O O Si Si O O O O Si O O O O Si O Si O Si O Si O O O O O Si O Si Si Si O O Si Si O O O O O O Si O O O O O Si O Si Si O Si O O O O Hf O Hf Hf Hf O O O O O O Hf Hf Hf O O O Hf Hf Hf O O O O O Hf O O O O Hf Hf O O Hf O Hf O O O Hf Hf O O O Hf Hf O O Hf O Hf Hf O Hf O Hf O O O O O O O O O O O O Sr O Sr Sr Sr O O O O O Sr Sr Ga O Ga O O", "tags": "00011101010000001100100100011011000111101101111110000000010110110001011022212212211211211212211211212222111122221212121212111122212211111111222211111111111111111", "positions_angstrom": [[7.484, 8.54, 6.291], [7.099, 0.85, 6.28], [1.597, 6.34, 5.949], [4.185, 1.486, 13.098], [6.091, 6.244, 12.129], [0.811, 0.617, 10.983], [4.735, 9.194, 8.958], [3.813, 0.536, 14.334], [6.748, 2.186, 5.413], [8.029, 8.515, 10.913], [2.865, 2.581, 6.416], [6.34, 3.605, 7.524], [8.898, 7.745, 6.338], [1.711, 3.65, 5.979], [1.023, 4.974, 6.59], [5.766, 0.5, 7.179], [5.325, 3.614, 15.548], [8.097, 4.466, 11.865], [5.43, 6.338, 6.054], [4.28, 2.982, 5.776], [5.502, 3.648, 12.096], [6.027, 9.98, 8.43], [9.657, 0.68, 8.11], [9.914, 2.665, 11.438], [5.428, 6.012, 7.67], [2.886, 7.628, 7.906], [1.308, 4.886, 8.192], [4.728, 2.412, 16.393], [1.378, 6.428, 10.494], [9.919, 5.189, 6.398], [6.732, 0.176, 9.705], [0.188, 4.732, 12.652], [6.574, 5.019, 8.306], [10.076, 2.051, 8.904], [5.82, 3.424, 5.983], [1.594, 3.088, 10.124], [4.128, 2.769, 12.059], [5.346, 2.328, 17.852], [1.578, 4.317, 13.427], [6.456, 7.503, 5.625], [3.894, 2.173, 10.587], [9.844, 4.932, 10.032], [7.07, 8.876, 7.839], [2.017, 5.616, 14.227], [6.542, 4.784, 11.522], [6.483, 4.875, 9.901], [9.632, 4.257, 11.471], [1.782, 2.165, 15.686], [8.052, 10.065, 10.39], [3.097, 2.569, 8.015], [2.08, 8.963, 5.819], [1.762, 10.338, 6.65], [2.645, 7.499, 6.301], [8.332, 1.097, 7.299], [2.472, 10.2, 8.094], [7.482, 9.965, 5.479], [10.321, 6.966, 8.349], [2.721, 8.704, 10.316], [4.007, 6.961, 5.612], [0.559, 5.778, 9.325], [2.256, 0.836, 14.854], [2.395, 1.121, 5.895], [9.269, 10.086, 9.256], [3.748, 4.603, 9.672], [0.201, 0.15, 6.979], [9.241, 6.435, 7.228], [7.943, 5.784, 7.919], [0.437, 2.001, 10.307], [3.154, 8.936, 8.827], [8.371, 0.313, 11.81], [3.111, 3.188, 9.514], [5.884, 4.93, 5.327], [5.735, 4.79, 21.316], [5.738, 8.291, 21.31], [8.263, 1.297, 21.511], [8.595, 6.433, 17.181], [8.26, 8.295, 21.508], [4.479, 1.29, 22.894], [0.776, 1.048, 18.983], [9.728, 4.793, 22.906], [3.009, 8.287, 21.501], [4.267, 4.9, 18.52], [2.068, 6.713, 19.576], [0.488, 1.303, 21.312], [6.975, 4.968, 17.215], [9.691, 2.444, 18.916], [4.48, 4.788, 22.899], [7.375, 3.691, 15.463], [9.598, 9.401, 17.338], [5.769, 3.042, 23.274], [7.038, 8.98, 13.9], [0.484, 4.791, 21.323], [9.729, 8.294, 22.895], [6.736, 6.838, 14.015], [6.173, 4.649, 18.99], [3.329, 3.036, 23.328], [2.148, 10.214, 19.711], [7.118, 3.014, 19.692], [0.52, 10.045, 23.257], [2.855, 3.692, 12.617], [1.897, 10.041, 21.79], [0.487, 8.289, 21.312], [3.013, 1.294, 21.503], [3.33, 10.038, 23.315], [6.801, 10.161, 19.669], [8.054, 1.263, 19.125], [2.464, 4.796, 19.185], [3.123, 2.768, 16.371], [8.579, 6.549, 23.327], [9.732, 1.294, 22.897], [5.74, 1.301, 21.314], [1.893, 3.041, 21.802], [9.617, 10.42, 19.213], [5.768, 10.042, 23.261], [9.246, 4.299, 16.086], [7.145, 6.543, 21.799], [10.297, 3.891, 17.654], [8.26, 4.794, 21.52], [10.339, 7.558, 17.039], [3.33, 6.543, 23.325], [6.18, 8.442, 18.88], [7.147, 10.045, 21.798], [1.959, 2.847, 19.587], [5.883, 9.187, 16.762], [7.218, 10.433, 15.506], [7.538, 1.772, 14.87], [4.478, 8.288, 22.889], [1.892, 6.538, 21.802], [8.582, 10.044, 23.326], [2.311, 8.444, 18.482], [0.519, 6.545, 23.273], [7.145, 3.044, 21.804], [1.056, 9.921, 17.588], [7.14, 4.897, 14.087], [6.652, 6.532, 19.52], [1.58, 4.783, 17.469], [9.46, 5.339, 18.593], [8.002, 8.205, 17.944], [4.226, 8.846, 18.828], [8.365, 6.899, 15.223], [8.581, 3.043, 23.333], [5.768, 6.542, 23.266], [0.521, 3.04, 23.276], [3.009, 4.79, 21.517], [0.29, 7.306, 14.621], [10.145, 8.847, 12.961], [0.419, 8.686, 10.598], [3.581, 5.394, 15.989], [10.332, 0.881, 13.187], [9.141, 9.863, 15.466], [1.128, 3.102, 14.52], [7.878, 0.571, 17.329], [0.766, 1.963, 16.922], [3.997, 9.459, 14.268], [3.777, 6.571, 10.758], [4.371, 0.814, 19.417], [8.386, 9.097, 12.658], [5.166, 6.948, 15.114], [4.446, 8.511, 15.799], [2.959, 7.851, 16.684], [4.842, 0.979, 15.583]]}, "run_times": ["melt and quench of 2 cells with the learned potential PET-MAD, 64 runs (161 atoms): 2,079 to 7,228 s each on 4 vCPUs (AMD EPYC, Intel Xeon).", "r²SCAN relaxation, 128 runs (161 atoms): 100 to 903 s each on 16 vCPUs (AMD EPYC, Intel Xeon).", "HSE06 single point, 4 runs (161 atoms): 386 to 603 s each on 16 vCPUs (AMD EPYC)."]}